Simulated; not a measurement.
{"formula": "Y3Fe2Ru4", "space_group": "P-1", "property": "orbital make-up of the electronic states", "method": {"name": "r²SCAN, with Löwdin's projections of the states", "program": "our DFT code", "known_error": "In our tests on 61 crystals, our DFT code and VASP agreed within 0.05 eV on a centre and 1 point on a share nine times in ten, but another choice of orbitals often changes a share by 10 to 60% of itself, and typically moves a centre by 0.1 eV, or by 0.3 for an early metal's d and 0.7 for a metal's p."}, "notes": ["Our DFT code projects the states on free atoms' orbitals, made orthogonal by Löwdin's method, and our own script averages over energy, so counts and shares are approximate.", "A shell's centre is the mean energy of the middle 80% of its filled states, over all its element's atoms, and its marks are the means around their 10% and 90% points. Its count includes its share of the bonds, so a formally empty shell has one too.", "Energies are from the Fermi level, and states are counted down to −12 eV, or −17 for Y 4d. A shell may have gaps between its marks, so its centre is a mean and needn't be a level. Weight in a distant band can pull a mark far out, and the centre too.", "Densities of states are of both spins, and are converged to about 5%, except beside narrow peaks and in dips. Those at the Fermi level are averaged over about 0.1 eV, so beside a steep edge they take in its tail.", "The rest of the states lies in shells that aren't named, such as most elements' outer s, or in no orbital, as between the atoms. Most metals' empty p shells aren't projected on, so their neighbours' counts and shares take in part of that weight.", "The d shell of Y is wide enough to take in part of the neighbours' states, so its weight in the filled states and at the Fermi level can be too high.", "The remaining notes are on the crystal's structure and ground state.", "r²SCAN can give a metal moments that are too large, or that the real one lacks, and can choose the wrong order."], "caution": "The crystal's structure or ground state is in some doubt; see the notes after the results.", "structure": {"cell": {"a": 5.198, "b": 5.22, "c": 13.147, "alpha": 88.06, "beta": 88.52, "gamma": 61.43}, "sites": [["Y", "2i", 0.1655, 0.1684, 0.4587], ["Y", "2i", 0.1597, 0.1679, 0.21], ["Y", "2i", 0.5028, 0.5003, 0.874], ["Fe", "1a", 0, 0, 0], ["Fe", "1d", 0.5, 0, 0], ["Fe", "2i", 0.3418, 0.3324, 0.6661], ["Ru", "1c", 0, 0.5, 0], ["Ru", "1h", 0.5, 0.5, 0.5], ["Ru", "2i", 0.1567, 0.6704, 0.3317], ["Ru", "2i", 0.1765, 0.1623, 0.8372], ["Ru", "2i", 0.3386, 0.8321, 0.6669]], "relaxed_in": "r²SCAN", "starting_structure": "a calculated one from the Materials Project"}, "values": {"filled_shells": {"Y 4d": {"electrons_per_atom": 2.1, "centre_eV": -2.2, "lower_mark_eV": -4.2, "upper_mark_eV": -0.5}, "Fe 3d": {"electrons_per_atom": 6.6, "centre_eV": -2.82, "lower_mark_eV": -4.3, "upper_mark_eV": -0.8}, "Ru 4d": {"electrons_per_atom": 7.4, "centre_eV": -2.36, "lower_mark_eV": -4.1, "upper_mark_eV": -0.7}}, "states_at_the_fermi_level_per_eV_per_atom": 0.82, "mean_states_per_eV_per_atom_in_ranges_from_the_fermi_level": {"−1.5 to 0 eV": 1.08, "−0.3 to 0 eV": 0.81, "0 to 0.3 eV": 0.81, "0 to 1.5 eV": 0.83}, "shares_at_the_fermi_level_percent": {"Ru 4d": 57, "Fe 3d": 17, "Y 4d": 17, "the rest": 10}, "states_at_the_fermi_level_per_eV_per_atom_of_its_element": {"Y 4d": 0.41, "Fe 3d": 0.62, "Ru 4d": 1.04}}, "ground_state": {"method": "r²SCAN", "program": "our DFT code", "energy_above_hull_meV_per_atom": 0, "magnetic_order": "ferromagnetic"}, "notes_on_the_results": {"notes": ["Within 1.5 eV of the Fermi level the density of states, per eV and atom and averaged over about 0.1 eV, is highest (1.36) at −1.10 eV. Within 1.5 eV of the Fermi level it is lowest (0.70) at +0.90 eV.", "The remaining notes are on the crystal's structure and ground state.", "The ground state leaves out spin–orbit coupling, which is strong on Ru, and can change or remove the moments, and with them the order and any gap."]}, "run_times": {"this_property": ["Our DFT code, r²SCAN single point with density of states (18 atoms, 192 k-points, 1,050-point k-mesh for the density of states, spin-polarised): 5.8 min on 16 vCPUs (AMD EPYC)."]}}